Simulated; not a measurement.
{"formula": "NbRu", "space_group": "P4/mmm", "property": "surface energy and work function", "of": {"face": "(1 0 0)", "terminations": ["Nb, with Ru at 1.52 Å beneath it as cut", "Ru, with Nb at 1.52 Å beneath it as cut"]}, "method": {"name": "r²SCAN on a slab", "program": "dft", "known_error": "In our r²SCAN tests, work functions were 0.2 eV too low on average and up to 0.7 (37 faces of 16 crystals), and five elements' mean surface energies within 21% of measurement; compounds' are untested."}, "notes": ["The surface stress is rough: in our test on one face of a metal, it went from 0.8 to 1.9 N/m with the mesh and the thickness.", "The cut breaks 38.7 Nb–Ru (2.74 Å), 9.7 Nb–Nb (3.05 Å) and 9.7 Ru–Ru (3.05 Å) bonds per nm², for the two new faces together.", "The slab's two sides differ, so its energy and stress are their means, and any pair of numbers is in the order of the terminations.", "The slab is bare and stoichiometric. A learned potential (PET-OMat) chose its cut and starting positions, from which r²SCAN relaxed it, with its middle held. A reconstruction may have been missed, and no other thickness was tried.", "The remaining notes are on the crystal's structure and ground state.", "A real form can lie above another if it is made at high pressure or temperature. DFT can also misrank two forms, as r²SCAN puts rutile above anatase, and hcp Co above bcc."], "caution": "The crystal's structure or ground state is in some doubt; see the notes after the results.", "structure": {"cell": {"a": 3.051, "c": 3.39}, "sites": [["Nb", "1a", 0, 0, 0], ["Ru", "1d", 0.5, 0.5, 0.5]], "relaxed_in": "r²SCAN", "starting_structure": "a calculated one from the Materials Project", "slab": {"atoms": 10, "thickness_A": 15.3, "surface_cell": {"a": 3.05, "b": 3.39, "gamma": 90.0}}}, "values": {"mean_surface_energy_J_per_m2": 2.6, "work_function_eV": [4.01, 4.0], "mean_tensile_surface_stress_averaged_over_directions_N_per_m": 1.9, "outer_atoms_move_out_from_slab_middle_A": [{"Nb": -0.15}, {"Ru": -0.24}]}, "ground_state": {"method": "r²SCAN", "program": "dft", "energy_above_hull_meV_per_atom": 80, "magnetic_order": "none"}, "notes_on_the_results": {"notes": ["Another cut of this face gives 2.5 J/m².", "The remaining notes are on the crystal's structure and ground state.", "The crystal lies 80 meV per atom above another structure of this formula, one built by analogy with a form of Nb₅VRu₆, in space group Immm."]}, "run_times": {"this_property": ["The learned potential PET-OMat, screening and relaxations of candidate slabs, 3 runs (at most 112 atoms): from 27 s (1 face) to 70 s (12 faces) on 16 vCPUs (Intel Xeon), summing to 2.1 min.", "r²SCAN relaxation in a fixed cell, 5 runs (cell with vacuum): from 19 s (10 atoms, 144 k-points, 4 steps) to 1.8 min (14 atoms, 96 k-points, 10 steps) on 16 vCPUs, summing to 6.2 min.", "r²SCAN single point, 3 runs (cell with vacuum): from 11 s (20 atoms, 169 k-points) to 35 s (20 atoms, 144 k-points) on 16 vCPUs (AMD EPYC), summing to 75 s.", "r²SCAN single point, 7 runs: from 5 s (2 atoms, 6,480 k-points) to 60 s (10 atoms, 288 k-points, cell with vacuum) on 4 vCPUs (AMD EPYC), summing to 2.3 min.", "Together these used 2.7 vCPU-hours.", "These runs were for 5 cuts of its faces together."]}}